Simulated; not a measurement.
{"material": "amorphous Sn₅₈Zn₃₀In₁₂ oxide", "family": "amorphous oxide semiconductors", "design": {"base": "Sn", "second": "In", "second_percent": 12, "third": "Zn", "third_percent": 30, "fourth": null, "fourth_percent": 0}, "nominal_atomic_percent": {"In": 4.55, "O": 62.12, "Sn": 21.97, "Zn": 11.36}, "method": "One cell of this glass, which learned potentials quenched from the melt and DFT then relaxed. One cell's values scatter about the glass's. Springs kept the hot anions from pairing. So fast a quench leaves more disorder than a real glass has, and the composition may really crystallise or unmix. VASP then calculated the cells in r²SCAN+rVV10 at one k-point, without spin. A cell counts as relaxed if no force is over 0.15 eV/Å. A learned potential proposes how the ions follow a strain or a field, and directions in which it slides are pinned. That can leave one cell's modulus a fifth too high. The moduli are Voigt's averages, an upper bound. Neighbours are counted within 1.32 times the cation's usual distance to its three nearest anions, and their means are over the cations. The mean bond length averages each kind of bond's median. The formation energy is from the elements' crystals and molecules, whose runs had their own cutoff and k-meshes, with no correction. The electrons' responses are plain r²SCAN's. The spectrum is of independent electrons on a finer mesh, with the empty bands raised by HSE06's shift. Tauc's line is fitted where α is 30,000 to 200,000 per cm, and no gap is given where it ends well below the cells' lowest transitions. The index is at 633 nm, from ε∞ in a finite field, with that spectrum's dispersion.", "check_against_measurements": {"summary": "Against measurements on dense films and bulk glasses of oxides and oxynitrides, this method's mean error, and its root-mean-square error in a change, were: density 1% low and 5% (45 cases); Young's modulus 18% low and 21% (29 cases); index 1% high and 3% (34 cases); dielectric constant κ 3% low and 37% (76 cases); Tauc gap 13% low and 23% (31 cases, and 1 with no value). Over amorphous materials of all sorts, they were 1% high and 2% for 50 bond lengths, and 1% high and 13% for 53 coordination numbers. No formation energy or thermal conductivity was compared.", "properties": {"density": {"bar": "met", "least_change_taken_as_resolved": "12%"}, "Young's modulus": {"bar": "missed, with an error in a change of 21% (23% among films), against a bar of 11% and 64% for predicting no change", "least_change_taken_as_resolved": "26%"}, "refractive index": {"bar": "missed, with an error in a change of 4.1% among films, against a bar of 3.5% and 19% for predicting no change", "least_change_taken_as_resolved": "7%"}, "dielectric constant κ": {"bar": "missed, with an error in a change of 37% (45% among films), against a bar of 15% and 90% for predicting no change", "least_change_taken_as_resolved": "57%"}, "mean bond length": {"bar": "missed, with an error in a change of 2.7% among films, against a bar of 2% and 22% for predicting no change", "least_change_taken_as_resolved": "4%"}, "mean coordination number": {"bar": "missed, with an error in a change of 13% (15% among films), against a bar of 10% and 69% for predicting no change", "least_change_taken_as_resolved": "17%"}}}, "atoms_in_the_cell": {"In": 4, "O": 61, "Sn": 22, "Zn": 11}, "density_g_per_cm3": 6.321, "youngs_modulus_gpa": 114.21, "mean_coordination": 5.243, "mean_bond_length_angstrom": 2.059, "formation_energy_ev_per_atom": -1.714, "bulk_modulus_gpa": 113.755, "shear_modulus_gpa": 42.85, "failures": [], "structure_from_the_learned_potential": {"cubic_cell_side_angstrom": 10.781, "positions_angstrom": {"In": [[2.109, 2.483, 8.062], [4.427, 10.762, 6.532], [8.196, 9.793, 6.204], [5.893, 3.218, 7.711]], "O": [[4.78, 6.325, 0.181], [4.652, 9.622, 4.759], [0.375, 9.765, 7.2], [4.976, 1.136, 3.423], [3.569, 9.51, 2.216], [6.289, 9.755, 7.409], [4.391, 3.761, 4.353], [2.296, 2.529, 2.456], [9.829, 1.408, 2.054], [4.013, 3.493, 8.714], [2.144, 2.369, 10.181], [4.025, 0.701, 0.82], [7.776, 2.896, 3.73], [10.092, 7.172, 9.573], [7.613, 2.236, 8.264], [2.295, 5.585, 2.054], [7.85, 3.833, 1.029], [1.711, 10.688, 4.17], [1.802, 8.162, 0.322], [10.083, 10.026, 10.496], [5.207, 1.837, 6.335], [3.753, 8.923, 7.168], [10.425, 6.535, 1.402], [2.603, 1.027, 6.626], [5.14, 1.088, 8.98], [8.725, 10.592, 8.092], [1.474, 7.264, 7.259], [3.971, 6.809, 4.715], [9.87, 10.454, 4.844], [7.286, 9.605, 10.502], [4.648, 3.566, 0.958], [1.482, 0.223, 1.378], [8.81, 7.906, 6.883], [5.224, 5.399, 2.631], [1.491, 7.859, 3.821], [1.888, 5.446, 9.902], [7.59, 0.283, 2.577], [10.775, 3.876, 1.075], [9.495, 5.185, 6.48], [10.553, 2.196, 4.952], [7.265, 0.658, 5.079], [9.702, 7.296, 4.009], [6.443, 6.796, 6.161], [7.512, 8.796, 4.403], [7.566, 1.31, 10.69], [1.386, 4.154, 7.151], [10.106, 4.644, 3.719], [7.45, 6.718, 0.86], [1.56, 5.238, 4.722], [7.402, 6.03, 3.833], [6.459, 4.352, 9.68], [0.213, 1.649, 7.514], [9.235, 4.754, 9.466], [4.397, 8.948, 10.052], [6.243, 8.585, 2.157], [6.524, 7.271, 9.085], [9.437, 9.06, 2.018], [1.849, 10.452, 9.307], [6.433, 4.15, 5.854], [4.153, 6.202, 7.713], [10.16, 1.884, 10.094]], "Sn": [[8.66, 10.711, 0.941], [0.594, 6.132, 3.145], [0.027, 5.408, 10.531], [8.917, 1.251, 3.909], [3.52, 4.148, 2.605], [2.852, 9.85, 0.226], [0.107, 4.108, 5.573], [8.069, 7.677, 2.712], [3.045, 0.619, 2.784], [0.784, 0.556, 5.842], [0.741, 2.04, 0.899], [8.44, 6.518, 5.513], [6.019, 2.454, 4.648], [6.141, 10.112, 3.581], [8.364, 3.032, 9.964], [6.969, 0.246, 8.998], [4.166, 2.201, 10.354], [10.587, 0.216, 8.841], [5.958, 8.131, 0.154], [5.367, 7.831, 7.516], [6.231, 4.976, 0.932], [5.52, 5.603, 4.703]], "Zn": [[10.657, 8.323, 0.426], [2.843, 6.589, 0.443], [8.248, 6.506, 9.362], [2.253, 5.668, 8.02], [2.267, 6.853, 5.579], [2.083, 9.032, 8.005], [0.106, 9.213, 3.618], [9.089, 3.826, 2.415], [3.458, 8.36, 3.698], [4.811, 5.366, 9.237], [10.48, 7.712, 7.706]]}}, "structure_relaxed_by_dft": {"cubic_cell_side_angstrom": 10.778, "positions_angstrom": {"In": [[2.103, 2.478, 8.063], [4.422, 10.76, 6.532], [8.192, 9.787, 6.199], [5.887, 3.23, 7.704]], "O": [[4.783, 6.329, 0.185], [4.669, 9.608, 4.77], [0.38, 9.759, 7.196], [4.973, 1.132, 3.425], [3.593, 9.513, 2.215], [6.289, 9.753, 7.404], [4.388, 3.752, 4.36], [2.293, 2.531, 2.458], [9.827, 1.392, 2.049], [4.004, 3.495, 8.705], [2.141, 2.363, 10.185], [4.028, 0.708, 0.819], [7.777, 2.903, 3.729], [10.096, 7.183, 9.576], [7.606, 2.239, 8.254], [2.281, 5.572, 2.047], [7.835, 3.818, 1.036], [1.726, 10.678, 4.172], [1.806, 8.168, 0.334], [10.078, 10.033, 10.492], [5.211, 1.835, 6.338], [3.751, 8.915, 7.16], [10.417, 6.537, 1.413], [2.603, 1.036, 6.615], [5.134, 1.08, 8.981], [8.726, 10.593, 8.083], [1.473, 7.255, 7.264], [3.976, 6.809, 4.717], [9.868, 10.453, 4.844], [7.274, 9.608, 10.494], [4.636, 3.568, 0.965], [1.483, 0.222, 1.382], [8.802, 7.9, 6.886], [5.222, 5.396, 2.636], [1.495, 7.856, 3.826], [1.887, 5.44, 9.91], [7.582, 0.286, 2.573], [10.761, 3.877, 1.074], [9.496, 5.179, 6.474], [10.567, 2.194, 4.931], [7.272, 0.665, 5.078], [9.707, 7.298, 4.016], [6.444, 6.801, 6.143], [7.515, 8.796, 4.389], [7.565, 1.311, 10.683], [1.369, 4.149, 7.163], [10.109, 4.644, 3.724], [7.457, 6.707, 0.851], [1.578, 5.221, 4.72], [7.41, 6.022, 3.822], [6.44, 4.332, 9.687], [0.204, 1.647, 7.497], [9.225, 4.761, 9.468], [4.392, 8.943, 10.048], [6.248, 8.576, 2.147], [6.522, 7.274, 9.076], [9.428, 9.059, 2.019], [1.849, 10.446, 9.309], [6.436, 4.154, 5.851], [4.161, 6.186, 7.693], [10.16, 1.895, 10.078]], "Sn": [[8.65, 10.705, 0.938], [0.599, 6.132, 3.152], [0.022, 5.416, 10.535], [8.918, 1.257, 3.901], [3.51, 4.148, 2.618], [2.857, 9.854, 0.23], [0.114, 4.1, 5.571], [8.074, 7.665, 2.702], [3.043, 0.623, 2.783], [0.785, 0.551, 5.833], [0.733, 2.041, 0.903], [8.443, 6.517, 5.511], [6.023, 2.447, 4.65], [6.134, 10.102, 3.564], [8.358, 3.035, 9.958], [6.968, 0.251, 8.985], [4.166, 2.207, 10.35], [10.586, 0.218, 8.837], [5.96, 8.128, 0.147], [5.367, 7.825, 7.501], [6.225, 4.974, 0.933], [5.524, 5.603, 4.697]], "Zn": [[10.66, 8.333, 0.434], [2.85, 6.594, 0.454], [8.255, 6.523, 9.342], [2.256, 5.659, 8.027], [2.272, 6.846, 5.587], [2.09, 9.011, 8.019], [0.087, 9.192, 3.631], [9.074, 3.854, 2.419], [3.453, 8.367, 3.708], [4.785, 5.359, 9.243], [10.481, 7.743, 7.713]]}}, "run_times": ["melt and quench on the learned potential PET-MAD-S 1.6 (with VASP's single points, to correct its pressure), 6 runs (98 to 103 atoms): 2,265 to 4,296 s each on 16 vCPUs (AMD EPYC, Intel Xeon).", "r²SCAN+rVV10 relaxation in VASP, 6 runs (98 to 103 atoms): 663 to 3,481 s each on 16 vCPUs (AMD EPYC, Intel Xeon).", "r²SCAN response to a field in VASP, 4 runs (98 to 103 atoms): 1,252 to 4,614 s each on 16 vCPUs (AMD EPYC, Intel Xeon).", "r²SCAN+rVV10 force constants in VASP, 4 runs (98 to 103 atoms): 1,929 to 10,532 s each on 16 vCPUs (AMD EPYC).", "r²SCAN+rVV10 elastic constants in VASP, 5 runs (98 to 103 atoms): 2,105 to 5,806 s each on 16 vCPUs (AMD EPYC, Intel Xeon).", "HSE06 levels in VASP, 4 runs (98 to 103 atoms): 237 to 812 s each on 16 vCPUs (AMD EPYC, Intel Xeon).", "r²SCAN optical spectrum in VASP, 4 runs (98 to 103 atoms): 1,564 to 3,109 s each on 16 vCPUs (AMD EPYC).", "r²SCAN+rVV10 elastic constants in VASP, with no result: 15,735 s on 16 vCPUs (AMD EPYC)."]}